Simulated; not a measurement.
{"formula": "MgAl2O4", "space_group": "Pnma", "property": "thermal expansion", "method": {"name": "the quasi-harmonic approximation to first order (Grüneisen's relation), by finite displacements in r²SCAN", "program": "The DFT code for the forces and stresses, with our own scripts for the phonons and their sums", "known_error": "In our test of r²SCAN on 31 insulators without moments, mostly simple and all bonded in three dimensions, the mean coefficient near 300 K was typically 9% from the measured one, and nine in ten were within 20%, while the seven whose axes were compared, all uniaxial, were typically 1 × 10⁻⁶/K off along an axis and 4 at worst, which a crystal that expands more may exceed."}, "notes": ["The phonons are frozen waves at 2 special wavevectors, in supercells of up to 56 atoms, with the crystal pulled and pushed by up to 0.8%.", "The modes and the stiffness are kept as at 0 K, so above 300 K a real crystal's coefficient usually rises further than these do.", "The full quasi-harmonic approximation, which lets the crystal soften as it swells and here, as a simplification, takes each frequency as a straight line in the strain, tends to overshoot in insulators.", "The listed modes are at the volume of 0 K, and their Grüneisen parameters are for pressure from all sides. A single mode's is less sure than a group's, above all at a low frequency.", "Left out are defects, melting and other changes of phase, and any anharmonicity beyond the modes' shift with strain.", "A mean coefficient is over the directions, and at one temperature unless a range is named. The bulk moduli are Reuss's bound. Those at 0 and 300 K are the static lattice's at those temperatures' volumes, so they have only the softening that comes from swelling. The modes are grouped by frequency, and their Grüneisen parameters are weighted by heat capacity. Those, the thermal pressures and any compliances are at the volume of 0 K with zero-point motion, and the mean coefficient is the thermal pressure over three times the modulus there.", "Wavevectors q are in the reciprocal axes of the conventional cell.", "The remaining notes are on the crystal's structure and ground state.", "The measured crystal that matches it was made under high pressure, and may be only metastable at normal pressure.", "A real form can lie above another if it is made at high pressure or temperature. DFT can also misrank two forms, as r²SCAN puts rutile above anatase, and hcp Co above bcc.", "The gap in r²SCAN is typically 20 to 30% too narrow, by our tests."], "caution": "Some of these results are doubtful; see the notes after them.", "structure": {"cell": {"a": 8.661, "b": 2.784, "c": 9.932}, "sites": [["Mg", "4c", 0.2451, 0.25, 0.1524], ["Al", "4c", 0.0585, 0.25, 0.3834], ["Al", "4c", 0.0868, 0.25, 0.8967], ["O", "4c", 0.0883, 0.25, 0.5706], ["O", "4c", 0.2992, 0.25, 0.8315], ["O", "4c", 0.3799, 0.25, 0.5292], ["O", "4c", 0.4638, 0.25, 0.2838]], "relaxed_in": "r²SCAN", "starting_structure": "a measured one from the Crystallography Open Database"}, "values": {"mean_linear_expansion_at_300_K_1e-6_per_K": 8.8, "expansion_by_axis_at_300_K_1e-6_per_K": {"a": 6.0, "b": 9.1, "c": 11.2}, "thermal_pressure_by_axis_at_300_K_MPa_per_K": {"a": 4.5, "b": 5.9, "c": 6.4}, "compliances_at_0_K_per_TPa": {"S11": 3.46, "S22": 2.11, "S33": 2.66, "S12": -0.48, "S13": -1.06, "S23": -0.17}, "mean_linear_expansion_by_temperature_1e-6_per_K": {"100 K": null, "200 K": 6.6, "300 K": 8.8, "400 K": 10.0, "500 K": 10.6, "700 K": 11.3, "1000 K": 11.6, "1300 K": 11.8}, "mean_linear_expansion_from_300_to_1000_K_1e-6_per_K": 10.9, "fully_quasi_harmonic_expansion_at_300_K_1e-6_per_K": 9.2, "mean_gruneisen_parameter_at_300_K": 1.68, "mean_frequency_by_third_of_the_modes_cm-1": {"lowest": 247, "middle": 442, "highest": 660}, "gruneisen_parameter_by_third_of_the_modes": {"lowest": 2.1, "middle": 1.5, "highest": 1.1}, "part_of_mean_expansion_by_third_of_the_modes_1e-6_per_K": {"lowest": 4.7, "middle": 2.7, "highest": 1.4}, "thermal_pressure_at_300_K_MPa_per_K": 5.5, "zero_point_swelling_percent_of_volume": 1.03, "volume_at_300_K_Å3_per_atom": 8.68, "density_at_300_K_g_per_cm3": 3.89, "static_bulk_modulus_GPa": 215, "bulk_modulus_at_0_K_GPa": 208, "bulk_modulus_at_300_K_GPa": 205, "heat_capacity_at_constant_pressure_at_300_K_J_per_K_mol_atoms": 17.2, "specific_heat_at_300_K_J_per_g_K": 0.847, "calculated_wavevectors": [{"at": "q = (0, 0, 1/2)", "percent_of_zone": 50.0, "modes_as_cm-1_and_gruneisen_parameter": [[90, 1.6], [90, 1.6], [90, 2.3], [90, 2.3], [155, 4.2], [155, 4.2], [161, 1.4], [161, 1.4], [169, 3.0], [169, 3.0], [183, 2.06], [183, 2.06], [187, 2.75], [187, 2.75], [204, 2.11], [204, 2.11], [225, 1.84], [225, 1.84], [241, 1.41], [241, 1.41], [253, 1.9], [253, 1.9], [267, 1.38], [267, 1.38], [296, 1.21], [296, 1.21], [322, 1.98], [322, 1.98], [330, 1.99], [330, 1.99], [368, 1.58], [368, 1.58], [369, 1.73], [369, 1.73], [387, 2.33], [387, 2.33], [389, 1.51], [389, 1.51], [407, 1.55], [407, 1.55], [417, 1.86], [417, 1.86], [424, 1.81], [424, 1.81], [438, 1.7], [438, 1.7], [461, 1.45], [461, 1.45], [469, 1.37], [469, 1.37], [477, 1.48], [477, 1.48], [481, 1.42], [481, 1.42], [495, 1.38], [495, 1.38], [508, 1.4], [508, 1.4], [546, 1.74], [546, 1.74], [559, 1.13], [559, 1.13], [592, 1.24], [592, 1.24], [600, 1.31], [600, 1.31], [601, 1.05], [601, 1.05], [633, 0.82], [633, 0.82], [669, 1.09], [669, 1.09], [695, 0.87], [695, 0.87], [728, 1.11], [728, 1.11], [760, 0.83], [760, 0.83], [780, 1.02], [780, 1.02], [802, 1.09], [802, 1.09], [876, 1.07], [876, 1.07]]}, {"at": "q = (0, 1/2, 1/2)", "percent_of_zone": 50.0, "modes_as_cm-1_and_gruneisen_parameter": [[168, 3.8], [168, 3.8], [191, 3.76], [191, 3.76], [198, 3.48], [198, 3.48], [205, 2.61], [205, 2.61], [294, 0.99], [294, 0.99], [304, 1.85], [304, 1.85], [316, 1.57], [316, 1.57], [321, 1.19], [321, 1.19], [338, 1.24], [338, 1.24], [341, 1.5], [341, 1.5], [352, 1.35], [352, 1.35], [360, 1.36], [360, 1.36], [374, 1.17], [374, 1.17], [382, 1.27], [382, 1.27], [386, 1.01], [386, 1.01], [401, 1.93], [401, 1.93], [401, 1.28], [401, 1.28], [417, 1.56], [417, 1.56], [419, 1.23], [419, 1.23], [435, 1.56], [435, 1.56], [467, 1.55], [467, 1.55], [470, 1.35], [470, 1.35], [482, 1.53], [482, 1.53], [493, 1.73], [493, 1.73], [498, 1.18], [498, 1.18], [499, 1.74], [499, 1.74], [535, 1.29], [535, 1.29], [536, 1.35], [536, 1.35], [543, 1.42], [543, 1.42], [577, 1.21], [577, 1.21], [579, 1.28], [579, 1.28], [584, 1.33], [584, 1.33], [624, 1.17], [624, 1.17], [635, 1.06], [635, 1.06], [649, 1.07], [649, 1.07], [653, 0.93], [653, 0.93], [663, 0.9], [663, 0.9], [678, 0.89], [678, 0.89], [718, 0.98], [718, 0.98], [725, 0.91], [725, 0.91], [737, 1.4], [737, 1.4], [744, 1.31], [744, 1.31]]}]}, "measured": ["Measured on MgAl2O4 (Fd-3m): Grüneisen parameter 1.17 (300 K, resonant-sphere elastic moduli with measured thermal expansion).", "Measured on MgAl2O4 (spinel, Fd-3m): Grüneisen parameter 1.4.", "Measured on MgAl2O4 (spinel, Fd-3m): Grüneisen parameter 1.4 (high-temperature limit).", "Measured: bulk modulus 213 GPa (calcium ferrite type, pressure derivative fixed to 4).", "Measured: bulk modulus 213 GPa (calcium ferrite type, equation-of-state fit, K' fixed to 4).", "Measured on MgAl2O4 (spinel, Fd-3m): density 3.6 g/cm³ (296 K).", "Measured on MgAl2O4 (spinel): density 3.6 g/cm³ (polycrystal, true density of electrofused product, pores excluded).", "Measured on MgAl2O4 (spinel, Fd-3m): density 3.55 g/cm³ (specific gravity of mineral).", "Measured on MgAl2O4 (Fd-3m): heat capacity 115.96 J/(mol K), or 16.566 J/(K·mol of atoms) (298 K).", "Measured on MgAl2O4 (spinel, Fd-3m): heat capacity 113 J/(mol K).", "Measured on MgAl2O4 (spinel, Fd-3m): heat capacity 120 J/(mol K).", "Measured on MgAl2O4 (spinel, Fd-3m): linear thermal expansion coefficient 7.45 10⁻⁶/K (single crystal, 298 to 1073 K).", "Measured on MgAl2O4 (spinel, Fd-3m): linear thermal expansion coefficient 7.6 10⁻⁶/K.", "Measured on MgAl2O4 (Fd-3m): linear thermal expansion coefficient 9 10⁻⁶/K (single crystal).", "Measured on MgAl2O4 (spinel, Fd-3m): linear thermal expansion coefficient 9 10⁻⁶/K (nominal average).", "Measured on MgAl2O4 (Fd-3m): linear thermal expansion coefficient 8.1 10⁻⁶/K (293 to 793 K, X-ray powder diffraction).", "Measured on MgAl2O4 (Fd-3m): linear thermal expansion coefficient 10.3 10⁻⁶/K (polycrystal, 343 to 1873 K, dilatometry).", "Measured on MgAl2O4 (Fd-3m): volume 9.87 Å³/atom (diffraction).", "Measured on MgAl2O4 (Fd-3m): volume 9.42 Å³/atom (diffraction)."], "ground_state": {"method": "r²SCAN", "program": "dft", "energy_above_hull_meV_per_atom": 90, "magnetic_order": "none"}, "notes_on_the_results": {"notes": ["As a check, a set that samples the zone more coarsely (one special wavevector, in a supercell of 56 atoms) gives a mean coefficient of 8.2 × 10⁻⁶/K and a mean Grüneisen parameter of 1.62, both at 300 K. Along an axis the two sets' coefficients differ by up to 1.0 × 10⁻⁶/K. Both sets were chosen by the learned potentials PET-OMAD and PET-MAD, which give 9.8 and 9.2 × 10⁻⁶/K for the mean coefficient at 300 K, on structures that the potentials relaxed and DFT didn't.", "At 100 K these wavevectors give a mean coefficient of 2.8 × 10⁻⁶/K, which may be far off and isn't counted as a result, since they stand poorly for the lowest modes.", "In the coarser set of wavevectors, the Grüneisen parameters of the groups of modes differ by up to 0.07, and their mean frequencies by up to 20%.", "No mode at these wavevectors has a negative Grüneisen parameter.", "In DFT the crystal has no imaginary mode at the wavevectors that were calculated for these numbers, near the volume that zero-point motion gives it. It is stable throughout the zone in the learned potentials PET-OMAD, PET-MAD and PET-OMat, on structures that the potentials relaxed and DFT didn't.", "A separate calculation of its harmonic spectrum, by frozen waves, found no imaginary mode at its own wavevectors.", "The remaining notes are on the crystal's structure and ground state.", "The crystal lies 90 meV per atom above another structure of this formula, a measured one (COD 9005807) in space group Fd-3m."]}, "run_times": {"this_property": ["The learned potential PET-OMAD, relaxation, and quasi-harmonic phonons in supercells (28-atom unit cell): 22 min on 4 vCPUs (AMD EPYC).", "The learned potential PET-MAD, relaxation, and quasi-harmonic phonons in supercells (28-atom unit cell): 5.8 min on 16 vCPUs (Intel Xeon).", "The learned potential PET-OMat, relaxation, and quasi-harmonic phonons in supercells (28-atom unit cell): 14 min on 4 vCPUs (Intel Xeon).", "r²SCAN single point, 44 runs (28 atoms, 108 k-points): 13 to 59 s each on 4 vCPUs, summing to 20 min.", "r²SCAN single point, 216 runs (56 atoms): from 7 s (20 k-points) to 21 s (24 k-points) on 16 vCPUs, summing to 53 min.", "Together these used 19 vCPU-hours."]}}